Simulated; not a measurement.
{"formula": "C19H38O7", "space_group": "P1", "property": "Bader charges", "method": {"name": "r²SCAN+rVV10, with Bader's analysis of the density", "program": "our DFT code", "known_error": "In our tests on over 100 crystals, our DFT code's and VASP's mean charges of an element differed by 0.01 e in the median, and by about 0.3 e at most, in perchlorates, where our DFT code's match a calculation with all the electrons."}, "notes": ["Sites are numbered by element in the order of the structure's list, and are given only where an element's atoms differ by 0.05 e or more.", "A Bader charge is not an oxidation state: in a salt it's usually smaller, and in an alloy it also counts how the atoms share the space.", "Our own script averages the atoms' charges, and gives any maximum of the density on a bond between two like atoms of a non-metal or metalloid to those atoms.", "The remaining notes are on the crystal's structure and ground state.", "In a crystal of molecules, the gap in r²SCAN+rVV10 was typically 35 to 45% narrower than by G₀W₀ in our tests."], "structure": {"cell": {"a": 5.649, "b": 7.119, "c": 12.615, "alpha": 74.35, "beta": 82.54, "gamma": 69.3}, "sites": [["C", "1a", 0, 0, 0], ["C", "1a", 0.0045, 0.9961, 0.7662], ["C", "1a", 0.0505, 0.7882, 0.6156], ["C", "1a", 0.0966, 0.3104, 0.8691], ["C", "1a", 0.0941, 0.0331, 0.0998], ["C", "1a", 0.1019, 0.7981, 0.8558], ["C", "1a", 0.2032, 0.8293, 0.9528], ["C", "1a", 0.5781, 0.3105, 0.6311], ["C", "1a", 0.6844, 0.3586, 0.7228], ["C", "1a", 0.6803, 0.3539, 0.9697], ["C", "1a", 0.6804, 0.0414, 0.5139], ["C", "1a", 0.7646, 0.3865, 0.0719], ["C", "1a", 0.7794, 0.1452, 0.5822], ["C", "1a", 0.7986, 0.1646, 0.8144], ["C", "1a", 0.8816, 0.1824, 0.1538], ["C", "1a", 0.89, 0.9538, 0.6762], ["C", "1a", 0.8957, 0.2072, 0.9124], ["C", "1a", 0.8915, 0.8325, 0.5152], ["C", "1a", 0.9779, 0.2328, 0.5137], ["H", "1a", 0.0059, 0.4634, 0.8172], ["H", "1a", 0.0798, 0.2804, 0.5635], ["H", "1a", 0.0867, 0.6311, 0.6662], ["H", "1a", 0.1177, 0.1221, 0.4722], ["H", "1a", 0.1638, 0.0501, 0.7305], ["H", "1a", 0.1646, 0.8828, 0.1588], ["H", "1a", 0.1836, 0.3335, 0.9344], ["H", "1a", 0.2357, 0.8057, 0.5894], ["H", "1a", 0.2481, 0.2217, 0.8218], ["H", "1a", 0.1685, 0.5822, 0.3174], ["H", "1a", 0.2531, 0.0918, 0.0763], ["H", "1a", 0.2516, 0.6809, 0.8221], ["H", "1a", 0.2409, 0.6862, 0.0194], ["H", "1a", 0.2875, 0.0112, 0.2867], ["H", "1a", 0.3604, 0.6625, 0.3562], ["H", "1a", 0.4206, 0.2537, 0.6655], ["H", "1a", 0.5083, 0.9874, 0.3546], ["H", "1a", 0.5185, 0.8804, 0.9749], ["H", "1a", 0.5001, 0.4521, 0.5671], ["H", "1a", 0.502, 0.2929, 0.3957], ["H", "1a", 0.5071, 0.0169, 0.5557], ["H", "1a", 0.5323, 0.4735, 0.7572], ["H", "1a", 0.5253, 0.291, 0.9936], ["H", "1a", 0.6077, 0.5044, 0.9123], ["H", "1a", 0.6025, 0.4844, 0.1122], ["H", "1a", 0.6466, 0.1009, 0.8477], ["H", "1a", 0.7275, 0.9062, 0.7163], ["H", "1a", 0.7352, 0.1122, 0.187], ["H", "1a", 0.7207, 0.7101, 0.2716], ["H", "1a", 0.827, 0.4315, 0.6868], ["H", "1a", 0.8129, 0.7104, 0.52], ["H", "1a", 0.841, 0.8137, 0.1052], ["H", "1a", 0.9029, 0.468, 0.0488], ["H", "1a", 0.8654, 0.1886, 0.3097], ["H", "1a", 0.8856, 0.37, 0.45], ["H", "1a", 0.8934, 0.499, 0.2421], ["H", "1a", 0.9464, 0.7375, 0.8854], ["H", "1a", 1.0041, 0.8464, 0.4381], ["O", "1a", 0.3325, 0.5385, 0.3505], ["O", "1a", 0.4326, 0.8698, 0.9159], ["O", "1a", 0.4381, 0.9067, 0.3234], ["O", "1a", 0.6248, 0.1508, 0.4018], ["O", "1a", 0.7905, 0.9234, 0.0381], ["O", "1a", 0.8876, 0.6377, 0.2429], ["O", "1a", 0.979, 0.2161, 0.2455]], "relaxed_in": "r²SCAN+rVV10", "starting_structure": "a measured one from the Crystallography Open Database"}, "values": {"mean_charges_e": {"C": 0.11, "H": 0.17, "O": -1.22}, "charges_of_unlike_sites_e": {"C1": 0.48, "C2": 0.04, "C3": 0.01, "C4": -0.03, "C5": -0.01, "C6": 0.02, "C7": 0.54, "C8": 0.01, "C9": 0.01, "C10": 0.01, "C11": 0.48, "C12": 0.01, "C13": 0.05, "C14": 0.02, "C15": 0.48, "C16": 0.02, "C17": 0.06, "C18": 0.0, "C19": -0.03, "H1": 0.0, "H2": 0.01, "H3": 0.0, "H4": 0.0, "H5": -0.02, "H6": 0.01, "H7": -0.01, "H8": -0.01, "H9": 0.03, "H10": 0.63, "H11": 0.02, "H12": 0.0, "H13": -0.01, "H14": 0.62, "H15": 0.62, "H16": -0.02, "H17": 0.63, "H18": 0.6, "H19": 0.0, "H20": 0.65, "H21": 0.01, "H22": 0.0, "H23": 0.0, "H24": 0.03, "H25": 0.0, "H26": 0.03, "H27": 0.0, "H28": 0.03, "H29": 0.63, "H30": -0.02, "H31": 0.01, "H32": 0.61, "H33": 0.0, "H34": 0.63, "H35": 0.0, "H36": 0.63, "H37": 0.02, "H38": 0.01, "O1": -1.26, "O2": -1.17, "O3": -1.27, "O4": -1.22, "O5": -1.17, "O6": -1.25, "O7": -1.19}, "mean_basin_volumes_Å3": {"C": 7.2, "H": 5.1, "O": 16.9}}, "ground_state": {"method": "r²SCAN+rVV10", "program": "our DFT code", "energy_above_hull_meV_per_atom": 84, "magnetic_order": "none"}, "notes_on_the_results": {"notes": ["The remaining notes are on the crystal's structure and ground state.", "Its volume ends 7% smaller than in the measured structure from which it began. The calculation leaves out thermal and zero-point expansion."]}, "run_times": {"this_property": ["Our DFT code, r²SCAN+rVV10 single point with Bader charges (64 atoms, 100 k-points): 53 s on 16 vCPUs (AMD EPYC)."]}}